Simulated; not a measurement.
{"material": "amorphous SiO₂/largely crystalline HfO₂ with an oxide layer of 75% Be and 25% Ta", "family": "dipole layers between amorphous silica and largely crystalline hafnia", "design": {"dopant": "Be", "codopant": "Ta", "share": 25}, "added_cations_1e14_per_cm2": {"Be": 5.44, "Ta": 1.81}, "method": "Learned potentials made this structure. NEP89 quenched the two films, and PET-MAD relaxed them, and then, with every mass set to 25 u, melted the middle of the stack at 5000 K, held it at 3200 K for 4.5 ps, cooled it to 1400 K in 9 ps and then to 100 K, and relaxed it. r²SCAN at 500 eV (PAW, Γ point, dipole correction) then relaxed it for up to 12 steps, towards 0.12 eV/Å. Atoms tagged 0 stayed where the potentials put them, and those tagged 2 moved as one body. The undoped stacks' and crystalline oxides' values were calculated beforehand in the DFT code, with the same PAW files. A threshold shift is the vacuum step of a blank, which is the same stack with a layer of HfO₂, less this stack's.", "check_against_measurements": "This method missed its check: for six elements, differences between mean shifts were 0.32 V off, where 0.25 was allowed and predicting no change gives 0.44. That supports a large change's direction, and not its size. The other quantities are unchecked. No measured shift was compared for Be.", "limits": "There is no silicon channel, gate metal or fixed charge, and the layer was put at the interface by hand. The potentials have no explicit long-range electrostatics. PET-MAD's energies favour large dipoles more than r²SCAN's do, so it probably exaggerates differences between layers. The slab's free faces can set its gap. The melt's height is fixed by an assumed volume for each oxide, which the added thickness mostly repeats.", "note": "This is one small glass. Its step scatters from glass to glass by 0.6 to 1.2 V, depending on the layer, so only the mean of many is a prediction. A state's shares are as the DFT code divides it among the atoms, and another division would give other shares.", "zero_of_the_shifts": "The blank only adds HfO₂ to HfO₂, which should shift nothing, yet its vacuum step lies 0.26 ± 0.05 V from that of the stack with no layer, for an unknown cause. So the zero of these shifts is unsure by about that much, and those from the blank were mostly more negative than the measured ones.", "threshold_shift_of_all_cells_V": {"mean": 0.172, "standard_error": 0.075, "cells": 128, "mean_from_the_stack_with_no_layer": 0.437}, "r2SCAN": {"vacuum_step_hafnia_less_silica_eV": -1.876, "slab_gap_eV": 3.271, "highest_filled_state_shares": {"Si": 0.03, "O": 0.94, "Hf": 0.01, "Be": 0.02, "Ta": 0.0}, "lowest_empty_state_shares": {"Si": 0.0, "O": 0.38, "Hf": 0.61, "Be": 0.0, "Ta": 0.0}, "threshold_shift_V": 0.483, "largest_force_left_eV_per_angstrom": 0.642, "dopants": {"Be": {"effective_coordination_number": 3.31, "oxygen_bond_angstrom": 1.594, "share_of_its_oxygens_on_Si": 0.5, "share_of_its_oxygens_on_Hf": 0.5}, "Ta": {"effective_coordination_number": 5.46, "oxygen_bond_angstrom": 1.976, "share_of_its_oxygens_on_Si": 0.17, "share_of_its_oxygens_on_Hf": 0.75}}, "Si_O_Si_bridges": 42, "oxygens_on_one_Si": 12, "O_O_bonds": 0}, "structure_from_the_learned_potentials": {"cell_angstrom": [10.5, 10.5, 28.0], "elements": "Si O O O O O O O O O Si Si O Si O O O O O Si O O Si Si Si O O Si O O O O O Si Si Si Si O O O Si O Si O O Si O Si O O O O O O O Si Si O O Si O Si Si O O Si O O O O O Si Hf Hf O Hf Hf O O O Hf O Hf O O O O O O O O O O O Hf Hf O O O O O O O O O O O Hf O O O Hf O Hf Hf O Hf O O Hf O Hf Hf O O Hf O O Hf O O Hf Hf O Hf O O O Hf O Hf O O Hf Be O O Be Ta Be Be O Be O O Be O Ta O O O O O", "tags": "0100100000001111101000011001101000111101010101101010101100100110000111101112121222122222222111221122211212211212121112121222111221112121111212211111111111111111111", "positions_angstrom": [[1.001, 0.464, 6.217], [0.708, 9.006, 9.901], [0.733, 9.462, 5.59], [10.414, 1.648, 5.876], [2.499, 1.739, 11.366], [9.079, 9.995, 8.554], [3.467, 5.588, 7.429], [7.79, 6.24, 5.229], [2.524, 7.428, 5.604], [0.857, 7.606, 7.542], [3.625, 1.691, 6.681], [9.263, 5.832, 5.812], [0.202, 3.873, 14.449], [6.807, 6.438, 13.384], [4.628, 8.58, 12.021], [6.985, 0.506, 15.85], [0.119, 7.575, 12.105], [1.061, 4.887, 7.779], [0.993, 10.319, 12.37], [0.24, 6.236, 8.172], [2.949, 3.075, 7.167], [9.174, 3.035, 7.909], [0.988, 7.881, 5.94], [0.269, 6.145, 11.388], [3.058, 5.174, 10.93], [4.939, 6.402, 5.281], [7.831, 2.153, 5.851], [0.976, 1.216, 11.511], [0.023, 6.208, 9.784], [4.55, 7.909, 7.361], [7.296, 1.811, 18.518], [6.599, 3.22, 7.909], [0.977, 0.293, 7.823], [2.572, 4.368, 8.042], [10.006, 3.62, 13.038], [0.123, 10.227, 9.117], [4.892, 8.581, 13.62], [7.53, 9.194, 10.444], [10.41, 6.859, 5.219], [7.455, 5.797, 14.78], [3.802, 6.824, 6.396], [7.899, 3.834, 10.333], [9.294, 2.764, 6.285], [9.712, 4.998, 12.035], [5.089, 1.95, 6.013], [4.53, 8.012, 10.528], [2.759, 4.292, 9.597], [7.906, 3.385, 8.886], [4.001, 4.039, 11.621], [3.947, 0.714, 7.914], [4.538, 2.132, 13.081], [9.305, 6.053, 7.436], [0.155, 1.054, 10.132], [6.349, 5.993, 7.391], [3.507, 6.71, 10.64], [3.984, 2.354, 11.575], [7.565, 9.588, 8.885], [6.233, 4.165, 5.454], [0.649, 8.716, 14.369], [6.339, 5.727, 5.784], [6.504, 0.295, 8.659], [4.908, 0.387, 9.202], [0.116, 9.038, 12.834], [2.498, 0.951, 5.769], [7.126, 8.416, 7.866], [6.422, 2.822, 6.322], [9.533, 4.225, 5.559], [1.667, 5.391, 11.743], [5.696, 7.22, 9.69], [4.835, 1.589, 10.359], [4.358, 9.432, 9.714], [5.906, 7.376, 8.096], [3.627, 10.468, 17.059], [8.8, 3.176, 18.608], [3.813, 1.455, 15.829], [8.778, 6.887, 22.352], [5.394, 7.634, 18.49], [1.774, 8.142, 20.768], [3.16, 9.421, 19.082], [1.777, 0.167, 20.962], [3.526, 9.554, 21.251], [5.276, 8.142, 20.77], [0.167, 4.931, 16.098], [0.03, 5.738, 22.776], [3.526, 2.931, 22.723], [8.777, 5.415, 20.966], [0.027, 8.177, 22.724], [5.275, 2.891, 20.766], [7.023, 2.93, 22.722], [7.026, 8.18, 22.727], [3.528, 0.491, 22.776], [6.215, 9.53, 13.852], [3.591, 4.7, 15.317], [10.131, 6.434, 15.192], [3.527, 4.302, 21.251], [0.027, 9.552, 21.254], [2.106, 0.988, 18.196], [5.132, 6.26, 16.922], [0.027, 2.929, 22.721], [7.026, 0.49, 22.781], [1.777, 2.892, 20.766], [6.901, 9.044, 19.179], [0.039, 4.096, 19.18], [3.527, 5.74, 22.779], [3.481, 3.928, 18.972], [8.776, 8.142, 20.77], [5.279, 0.166, 20.962], [0.001, 10.474, 17.041], [6.994, 4.226, 19.088], [5.276, 5.416, 20.963], [10.233, 1.89, 17.916], [7.026, 9.553, 21.256], [8.405, 8.411, 15.368], [1.778, 6.887, 22.35], [6.836, 5.136, 16.535], [8.726, 9.974, 17.86], [6.778, 0.041, 17.722], [8.776, 0.166, 20.967], [8.795, 4.387, 16.953], [5.277, 1.638, 22.35], [7.342, 6.81, 17.934], [8.776, 1.638, 22.351], [5.276, 6.888, 22.352], [7.025, 5.741, 22.776], [5.177, 3.804, 17.045], [5.45, 2.844, 18.724], [8.408, 3.318, 13.099], [0.027, 0.49, 22.777], [1.778, 1.639, 22.35], [10.332, 8.302, 17.024], [1.788, 6.263, 16.898], [1.558, 7.76, 18.42], [7.025, 4.303, 21.251], [10.454, 6.882, 19.086], [0.028, 4.303, 21.251], [0.493, 9.615, 19.102], [1.936, 9.477, 16.497], [1.857, 3.812, 16.957], [8.867, 7.997, 18.551], [1.779, 5.417, 20.96], [1.55, 2.864, 18.616], [3.523, 8.181, 22.722], [8.776, 2.892, 20.768], [4.572, 2.982, 14.877], [10.015, 7.912, 15.467], [3.574, 8.948, 14.498], [7.633, 7.412, 12.476], [1.891, 10.37, 19.282], [7.985, 9.96, 14.595], [7.976, 8.696, 11.766], [8.028, 4.376, 11.821], [9.613, 0.338, 15.335], [2.102, 8.96, 14.965], [4.949, 0.994, 18.279], [5.196, 9.123, 17.197], [7.286, 4.104, 13.869], [3.476, 6.767, 18.629], [3.413, 5.21, 17.155], [9.016, 9.549, 12.826], [6.485, 3.535, 15.038], [5.38, 7.031, 13.893], [6.769, 4.985, 12.59], [0.23, 2.428, 12.287]]}, "structure_after_r2SCAN": {"cell_angstrom": [10.5, 10.5, 28.0], "elements": "Si O O O O O O O O O Si Si O Si O O O O O Si O O Si Si Si O O Si O O O O O Si Si Si Si O O O Si O Si O O Si O Si O O O O O O O Si Si O O Si O Si Si O O Si O O O O O Si Hf Hf O Hf Hf O O O Hf O Hf O O O O O O O O O O O Hf Hf O O O O O O O O O O O Hf O O O Hf O Hf Hf O Hf O O Hf O Hf Hf O O Hf O O Hf O O Hf Hf O Hf O O O Hf O Hf O O Hf Be O O Be Ta Be Be O Be O O Be O Ta O O O O O", "tags": "0100100000001111101000011001101000111101010101101010101100100110000111101112121222122222222111221122211212211212121112121222111221112121111212211111111111111111111", "positions_angstrom": [[1.001, 0.464, 6.217], [0.364, 9.229, 10.295], [0.733, 9.462, 5.59], [10.414, 1.648, 5.876], [2.632, 2.0, 11.126], [9.079, 9.995, 8.554], [3.467, 5.588, 7.429], [7.79, 6.24, 5.229], [2.524, 7.428, 5.604], [0.857, 7.606, 7.542], [3.625, 1.691, 6.681], [9.263, 5.832, 5.812], [0.29, 3.811, 14.394], [7.049, 6.5, 13.342], [4.592, 8.485, 12.002], [7.202, 0.493, 15.512], [0.309, 7.536, 11.993], [1.061, 4.887, 7.779], [1.288, 10.594, 12.258], [0.24, 6.236, 8.172], [2.949, 3.075, 7.167], [9.174, 3.035, 7.909], [0.988, 7.881, 5.94], [0.363, 6.104, 11.36], [3.121, 5.22, 10.865], [4.939, 6.402, 5.281], [7.831, 2.153, 5.851], [1.147, 1.438, 11.372], [0.073, 6.206, 9.766], [4.55, 7.909, 7.361], [7.453, 1.68, 18.202], [6.599, 3.22, 7.909], [0.977, 0.293, 7.823], [2.572, 4.368, 8.042], [10.085, 3.661, 12.982], [0.068, 10.359, 9.17], [5.149, 8.701, 13.495], [7.481, 9.175, 10.413], [10.41, 6.859, 5.219], [7.672, 5.777, 14.702], [3.802, 6.824, 6.396], [7.934, 3.859, 10.319], [9.294, 2.764, 6.285], [9.768, 5.03, 12.004], [5.089, 1.95, 6.013], [4.515, 8.028, 10.48], [2.787, 4.288, 9.583], [7.906, 3.385, 8.886], [4.197, 4.178, 11.498], [3.947, 0.714, 7.914], [4.709, 2.157, 12.856], [9.305, 6.053, 7.436], [0.252, 1.245, 10.025], [6.349, 5.993, 7.391], [3.419, 6.782, 10.495], [4.14, 2.498, 11.396], [7.565, 9.588, 8.885], [6.233, 4.165, 5.454], [0.882, 8.819, 13.912], [6.339, 5.727, 5.784], [6.504, 0.295, 8.659], [4.935, 0.416, 9.172], [0.38, 9.183, 12.17], [2.498, 0.951, 5.769], [7.126, 8.416, 7.866], [6.422, 2.822, 6.322], [9.533, 4.225, 5.559], [1.75, 5.329, 11.719], [5.686, 7.213, 9.685], [4.964, 1.692, 10.218], [4.363, 9.482, 9.729], [5.906, 7.376, 8.096], [3.836, 10.318, 16.566], [8.994, 3.025, 18.253], [3.911, 1.44, 15.527], [8.957, 6.716, 21.99], [5.578, 7.563, 18.161], [1.954, 7.97, 20.406], [3.347, 9.276, 18.714], [1.957, -0.005, 20.601], [3.706, 9.382, 20.89], [5.456, 7.97, 20.408], [0.329, 5.05, 15.898], [0.21, 5.566, 22.414], [3.706, 2.759, 22.361], [8.957, 5.243, 20.604], [0.206, 8.006, 22.363], [5.455, 2.719, 20.405], [7.202, 2.758, 22.36], [7.206, 8.008, 22.366], [3.708, 0.319, 22.414], [6.451, 9.68, 13.442], [3.761, 4.706, 15.008], [10.354, 6.421, 14.777], [3.707, 4.131, 20.89], [0.206, 9.38, 20.892], [2.269, 0.842, 17.811], [5.328, 6.147, 16.675], [0.207, 2.757, 22.359], [7.206, 0.318, 22.419], [1.957, 2.72, 20.405], [7.092, 8.951, 18.838], [0.223, 3.934, 18.849], [3.707, 5.568, 22.417], [3.642, 3.785, 18.687], [8.956, 7.97, 20.408], [5.458, -0.006, 20.6], [0.202, 10.381, 16.677], [7.135, 4.093, 18.685], [5.455, 5.245, 20.601], [10.41, 1.762, 17.586], [7.206, 9.381, 20.894], [8.632, 8.463, 14.924], [1.958, 6.715, 21.988], [7.012, 5.005, 16.403], [8.919, 9.888, 17.505], [6.977, -0.069, 17.34], [8.956, -0.006, 20.605], [9.001, 4.358, 16.726], [5.457, 1.466, 21.988], [7.521, 6.734, 17.662], [8.956, 1.466, 21.99], [5.456, 6.716, 21.99], [7.205, 5.569, 22.414], [5.223, 3.692, 16.775], [5.596, 2.656, 18.378], [8.501, 3.311, 13.002], [0.207, 0.318, 22.415], [1.958, 1.467, 21.988], [10.486, 8.236, 16.601], [2.029, 6.266, 16.495], [1.766, 7.682, 18.01], [7.205, 4.131, 20.89], [10.644, 6.726, 18.589], [0.208, 4.131, 20.889], [0.672, 9.472, 18.748], [2.089, 9.34, 16.188], [2.018, 3.799, 16.682], [9.076, 7.914, 18.162], [1.959, 5.245, 20.598], [1.737, 2.721, 18.253], [3.702, 8.009, 22.36], [8.956, 2.72, 20.406], [4.713, 2.981, 14.649], [10.275, 7.931, 14.943], [3.855, 9.156, 14.43], [7.889, 7.409, 12.379], [2.085, 10.226, 18.897], [8.275, 10.046, 14.206], [8.14, 8.699, 11.65], [8.125, 4.418, 11.76], [9.833, 0.404, 15.0], [2.25, 9.005, 14.601], [5.114, 0.835, 17.865], [5.435, 8.996, 16.818], [7.418, 4.137, 13.765], [3.639, 6.642, 18.318], [3.593, 5.129, 16.873], [9.248, 9.652, 12.427], [6.633, 3.5, 14.887], [5.69, 7.208, 13.902], [6.888, 5.054, 12.535], [0.372, 2.594, 12.148]]}, "run_times": ["melt and quench of 2 cells with the learned potential PET-MAD, 64 runs (163 atoms): 3,108 to 7,064 s each on 4 vCPUs (AMD EPYC).", "r²SCAN relaxation, 128 runs (163 atoms): 104 to 1,560 s each on 16 vCPUs (AMD EPYC, Intel Xeon).", "HSE06 single point, 4 runs (163 atoms): 369 to 661 s each on 16 vCPUs (AMD EPYC, Intel Xeon)."]}